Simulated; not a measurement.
{"formula": "Pd8Cu", "space_group": "I4/mmm", "property": "magnetic ground state among collinear orders", "method": {"name": "r²SCAN", "program": "dft", "known_error": "On metals with no moment on V to Ni or in an f shell in our tests, it told rightly whether a magnet has a net moment or is an antiferromagnet in 4 of 7, gave moments to 7 of 18 that have no magnetic order, and made weak magnets' moments several times too large. Its competing phases and elements may have used any of our builds. Put on one zero, their energies agreed within 0.13 meV per atom in nine of ten, but about one magnetic run in fifty ended in another state."}, "notes": ["The moments are spins alone, and a site's is that within a sphere whose radius is about 0.4 of its atom's shortest bond.", "A label such as Pd1 counts that element's sites, in the structure's order."], "caution": "Some of these results are doubtful; see the notes after them.", "structure": {"cell": {"a": 8.233, "c": 3.872}, "sites": [["Pd", "8h", 0.3369, 0.3369, 0], ["Pd", "8i", 0.3298, 0, 0], ["Cu", "2a", 0, 0, 0]], "relaxed_in": "r²SCAN", "starting_structure": "a calculated one from the Alexandria database"}, "values": {"magnetic_order": "ferromagnetic", "kind_of_order_is_decided_in_this_method": false, "net_moment_μB_per_formula_unit": 0.43, "magnetisation_T": 0.038, "site_moments_μB": {"Pd1": 0.06, "Pd2": 0.06}, "spin_polarisation_at_fermi_level_percent": -1, "list_of_orders": [{"order": "parallel spins", "energy_meV_per_magnetic_atom": 0}, {"order": "no moments", "energy_meV_per_magnetic_atom": 0.7}]}, "ground_state": {"method": "r²SCAN", "program": "dft", "energy_above_hull_meV_per_atom": 2}, "notes_on_the_results": {"notes": ["By their coarse meshes of k-points, the list's energies can be several meV off.", "The polarisation is averaged over about 0.1 eV, and is negative since it favours the minority spin.", "The magnetic order is undecided, since the lowest states are too close to rank with confidence. One of them has no moments, and the values are for another. DFT often gives a metal weak moments that the real one lacks, so this one's may not be real.", "This is the lowest state found from seven collinear starts. The list's distances and energies, per Pd, are from rougher runs with fewer k-points, on the structure relaxed from parallel spins. With the full k-points, and relaxed only where that promised a gain, the best other state lies 0.1 meV per Pd higher."]}}